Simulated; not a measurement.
{"formula": "Ca2Pt5Ag5", "space_group": "Pmmm", "property": "electric field gradients and quadrupole couplings", "method": {"name": "r²SCAN", "program": "dft", "known_error": "These runs use's own PAW data, which differ from the ground state's."}, "notes": ["The gradients are for atoms at rest. Vzz is the tensor's principal value of largest size. A coupling is the size of eQVzz/h, for the isotope's tabulated quadrupole moment Q (Stone, IAEA, INDC(NDS)-0833, 2021). A site's number counts its element's sites in the structure's order.", "Spin–orbit coupling is left out, which can move the gradients at and beside Pt. In our tests it moved some heavy elements' by next to nothing, and Bi's in Bi₂Se₃ by over half."], "caution": "Some of these results are doubtful; see the notes after them.", "structure": {"cell": {"a": 4.531, "b": 5.427, "c": 9.386}, "sites": [["Ca", "1a", 0, 0, 0], ["Ca", "1g", 0, 0.5, 0.5], ["Pt", "1d", 0.5, 0, 0.5], ["Pt", "4v", 0.5, 0.2529, 0.256], ["Ag", "1f", 0.5, 0.5, 0], ["Ag", "2q", 0, 0, 0.3319], ["Ag", "2r", 0, 0.5, 0.1707]], "relaxed_in": "r²SCAN", "starting_structure": "a guess, made by putting other elements into a known structure and scaling its cell"}, "values": {"sites": {"Ca1": {"Vzz_1e21_V_per_m2": 1.46, "asymmetry": 0.55, "isotope": "43Ca", "quadrupole_coupling_size_MHz": 1.44, "highest_NQR_line_MHz": 0.299}, "Ca2": {"Vzz_1e21_V_per_m2": 0.95, "asymmetry": 0.45, "isotope": "43Ca", "quadrupole_coupling_size_MHz": 0.938, "highest_NQR_line_MHz": 0.197}, "Pt1": {"Vzz_1e21_V_per_m2": 17.0, "asymmetry": 0.9, "Vzz_axis": "along b"}, "Pt2": {"Vzz_1e21_V_per_m2": -18.3, "asymmetry": 0.99}, "Ag1": {"Vzz_1e21_V_per_m2": -13.6, "asymmetry": 0.39}, "Ag2": {"Vzz_1e21_V_per_m2": -13.2, "asymmetry": 0.07}, "Ag3": {"Vzz_1e21_V_per_m2": -13.5, "asymmetry": 0.32}}}, "ground_state": {"method": "r²SCAN", "program": "dft", "energy_above_hull_meV_per_atom": 161, "magnetic_order": "none"}, "notes_on_the_results": {"notes": ["By Löwdin's projections in the DFT code, Pt1's d orbitals hold 9.12 electrons, and dxy + dx²−y² − (dxz + dyz)/2 − dz² is −0.03, with z along the axis of Vzz; Pt2's d orbitals hold 9.18 electrons, and dxy + dx²−y² − (dxz + dyz)/2 − dz² is +0.19, with z along the axis of Vzz. These counts move charge from anions to cations, so they compare only between sites with like neighbours, and to about 0.03 electron. A positive imbalance makes Vzz more positive, but uneven p orbitals, which aren't counted, often outweigh it.", "The gradient at Pt1 and Pt2 is what is left of large parts that cancel.", "At Ca1, Ca2, Ag1, Ag2 and Ag3, a coarser mesh of k-points may change the gradient by up to a quarter, or by 0.04 × 10²¹ V/m² where it is small.", "We haven't compared a gradient at Pt1 and Pt2 with measurement, so the known error doesn't cover it.", "Where the asymmetry is near 1, Vzz's sign and axis say little."]}, "run_times": {"this_property": ["r²SCAN single point with electric field gradients (12 atoms, 800 k-points): 88 s on 4 vCPUs (Intel Xeon).", "r²SCAN single point with electric field gradients on a coarser k-mesh as a check (12 atoms, 392 k-points): 2.2 min on 4 vCPUs (Intel Xeon).", "r²SCAN single point (12 atoms, 392 k-points): 20 s on 16 vCPUs (Intel Xeon).", "Together these used 20 vCPU-minutes."]}}